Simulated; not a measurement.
{"formula": "BaIn11Sn", "space_group": "C2/m", "property": "plasma frequency and Fermi velocity", "method": {"name": "r²SCAN", "program": "The DFT code and BoltzTraP2 26.3.1", "known_error": "In our tests on 28 metals, its plasma frequencies missed the measured ones by 13% in the median and were mostly too high, most of all in the magnets Fe and FeSn, at 1.7 and 2.6 times the measured."}, "notes": ["BoltzTraP2 interpolated the bands from 11354 irreducible k-points. The sums over the Fermi surface are at 300 K, without spin–orbit coupling. The plasma frequency is Drude's, unscreened. All electrons are taken to have one mean free path λ, which isn't calculated. Correlations that make electrons heavier are left out.", "The remaining notes are on the crystal's structure and ground state.", "r²SCAN puts grey tin, the reference for Sn, about 0.1 eV per atom too far below white tin, the metal (against the real difference in Mehl et al., arXiv:2010.07168). So a metal's formation energy can be about 0.1 eV too high for each Sn atom, as our fit to measured intermetallics also finds, with a wide scatter. That changes its energy above the hull only where elemental Sn is a competing phase."], "values": {"plasma_frequency_eV": 5.54, "rms_fermi_velocity_1e5_m_per_s": 8.29, "resistivity_times_mean_free_path_1e-16_ohm_m2": 14.3, "lowest_plasma_frequency_eV": 5.4, "highest_plasma_frequency_eV": 5.73, "resistivity_times_mean_free_path_along_best_axis_1e-16_ohm_m2": 13.0, "resistivity_times_mean_free_path_along_worst_axis_1e-16_ohm_m2": 15.2}, "structure": {"cell": {"a": 6.284, "b": 16.67, "c": 7.647, "beta": 113.04}, "sites": [["Ba", "2a", 0, 0, 0], ["In", "2d", 0, 0.5, 0.5], ["In", "4e", 0.25, 0.25, 0], ["In", "8j", 0.1034, 0.3896, 0.2177], ["In", "8j", 0.1741, 0.1783, 0.3592], ["Sn", "2c", 0, 0, 0.5]], "relaxed_in": "r²SCAN", "starting_structure": "a calculated one from the Alexandria database"}, "ground_state": {"method": "r²SCAN", "program": "dft", "energy_above_hull_meV_per_atom": 72, "magnetic_order": "none"}, "notes_on_the_results": {"notes": ["The plasma frequency is 5.73 eV at 7° from the normal to the bc plane, 5.48 at 7° from c and 5.40 along b, with a root mean square of 5.54. On their own k-mesh, these sums have 0.48 states per eV and atom at the Fermi level.", "The resistivity times λ is 13.0 × 10⁻¹⁶ Ω m² at 4° from the normal to the bc plane, 14.8 at 4° from c and 15.2 along b, with a harmonic mean of 14.3."]}, "run_times": {"this_property": ["r²SCAN single point with band energies, 17 runs (13 atoms, 120 k-points): from 14 s (bands at 77 k-points) to 2.4 min (bands at 1,892 k-points) on 16 vCPUs (AMD EPYC), summing to 22 min.", "BoltzTraP2, band interpolation and Boltzmann transport, 4 runs (13 atoms): from 4 s (8 bands, 77 irreducible k-points) to 15 s (9 bands, 1,425 irreducible k-points) on 4 vCPUs (AMD EPYC), summing to 34 s.", "BoltzTraP2, band interpolation and Boltzmann transport, 2 runs (13 atoms, 9 bands): 39 s (3,715 irreducible k-points) and 6.9 min (11,354 irreducible k-points) on 32 vCPUs (AMD EPYC).", "Together these used 10 vCPU-hours."]}}